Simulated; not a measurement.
{"film": "amorphous SiO₂ of low density", "guest": "Sn", "charge": "+1", "method": "Plane-wave PAW DFT in our DFT code, at Γ, in fixed periodic cells with one added atom of the guest. Many starts were proposed by a learned potential, and r²SCAN found every structure here, with a cutoff of 330 eV, coarse grids and a held total spin. Energies are single points at those structures, with a free spin and the program's search for lower electronic states, in r²SCAN, r²SCAN+rVV10 and PBEsol at 570 eV, and in HSE06 and DD-PBE0 at 510 eV. (The cutoffs are smooth, and the program's warnings quote their upper ends, 10% higher.) Another method may prefer another site, spin or path than r²SCAN's. DD-PBE0 is PBE0 with 1/ε∞ of exact exchange, here 0.51. A full shell with a wide gap was tested for a magnetic state only in r²SCAN. There is no spin–orbit coupling, and no thermal or zero-point term. A cell's highest filled and lowest empty Kohn–Sham levels are given where they lie at the guest, shifted for its images, which can put them outside the gap.", "cells": "The film is modelled by 5 periodic cells, with no surface, which were chosen from 12 for a low energy and a wide gap. Each was built from chosen groups, with no dangling bond, by Wooten, Winer and Weaire's bond switching on our own rough springs, at a chosen 1.8 g/cm³, so its chemistry is assumed, and a deposited film has more defects. The learned potential PET-MAD-S 1.6 then relaxed each, with or without a brief anneal, and kept whichever of 60 or more local disturbances lowered it, and r²SCAN+rVV10 relaxed it to zero stress. This record uses 2 of them.", "check_against_measurements": "This film and charge haven't been checked. In the method's main check, which it missed, singly charged ions' barriers in SiO₂ and As₂Se₃ were about a quarter too low. Six looser comparisons were from 56% too low to 31% too high, and four disputed or doubtful measurements were missed by factors of 2 to 9.", "known_errors": "Cells' barriers scatter by a median 21% of their mean. A missed chain leaves a barrier too high, and a missed site too low. Searched twice as hard from another seed, 11 barriers under 2.8 eV moved by a mean of 7% (37% at worst). Higher ones are usually too high: 11 moved by a mean of 12% (39% at worst), mostly downwards. The RPA, at r²SCAN's structures, differed from 113 full shells' barriers by a mean of 4%, and VASP's r²SCAN from 14 barriers by 1%. In cells four times as large, 9 barriers at charge +1 moved by a mean of 1.4%, and 3 other saddles weren't found again. Real films have rarer and deeper traps, and other defects, than a few small cells do.", "film_alone": {"atoms_in_a_cell": {"Si": 36, "O": 72}, "density_g_per_cm3": 1.97, "r²SCAN_permittivity_at_Γ_as_a_median_of_three_cells": {"static": 3.31, "optical": 1.98}, "gap_at_Γ_eV": {"r²SCAN": 6.48, "r²SCAN+rVV10": 6.36, "PBEsol": 5.73, "HSE06": 7.53, "DD-PBE0": 10.99}}, "definitions": "A cell's barrier is the highest top on the lowest chain of hops found that takes the guest from its lowest site to a site at least 10 Å away, and counts from the lowest site. The search, in r²SCAN, pulled the guest from the low sites in many directions, ran elastic bands between some of them, converged the saddles that mattered, and relaxed to both sides of each. The other methods were run only at the first site and r²SCAN's one or two highest tops, so they can miss their own highest. It's that atom's own barrier, with no field and no other defect. The charge is the whole cell's, and the barrier has no correction for its images. The film's strain energy is that of its atoms as they stand, with the guest taken away, over the untouched film. Its lasting change compares the last site with the first, each emptied and relaxed. Two of the film's atoms count as bonded up to 0.33 Å over their covalent radii's sum, unless both are Si, Ge, B or P and they share two or more N, O or C neighbours. A bond is listed as broken or made only if their distance also changes by over 0.5 Å, and a metal's contacts with metals, Si or Ge aren't listed.", "this_charge's_mean_energy_over_the_stablest_at_mid-gap_eV": {"r²SCAN": 0.0, "HSE06": 0.0}, "mean_barrier_eV": {"r²SCAN": 0.4, "r²SCAN+rVV10": 0.43, "PBEsol": 0.45, "HSE06": 0.37, "DD-PBE0": 0.37}, "methods_spread_percent_of_r²SCAN's": 20, "methods_agree_on_the_cells'_order": false, "rates": {"about": "log₁₀ of the rate a second of such a move, from each method's mean barrier, with an assumed prefactor of 10¹³ a second, no field, and the film and the charge unchanged. An error of 0.2 eV is 1.5 powers of ten at 400 °C.", "100 °C": {"r²SCAN": 7.6, "r²SCAN+rVV10": 7.2, "PBEsol": 6.9, "HSE06": 8.0, "DD-PBE0": 8.0, "r²SCAN's_slowest_and_fastest_cells": [7.3, 7.8]}, "400 °C": {"r²SCAN": 10.0, "r²SCAN+rVV10": 9.8, "PBEsol": 9.6, "HSE06": 10.2, "DD-PBE0": 10.2, "r²SCAN's_slowest_and_fastest_cells": [9.8, 10.1]}}, "by_cell": {"cell 1": {"search": "124 pulls and 17 bands met 49 sites and 15 converged saddles, in 3,679 force calls, until nothing was left to try.", "barrier_eV": {"r²SCAN": 0.42, "r²SCAN+rVV10": 0.48, "PBEsol": 0.48, "HSE06": 0.34, "DD-PBE0": 0.39}, "r²SCAN": {"lowest_site": {"film's_bonds_changed": "none", "neighbours_Å": "O 2.53, O 2.60", "guest's_Bader_charge_e": 0.86, "cell's_moment_μB": 1.0, "guest's_Hirshfeld_moment_μB": 0.85, "highest_filled_level": {"over_the_film's_valence_edge_eV": 2.42, "share_on_the_guest": 0.8}, "lowest_empty_level": {"over_the_film's_valence_edge_eV": 3.9, "share_on_the_guest": 0.63}, "film's_strain_energy_eV": 0.45, "atoms_within_3.6_Å_of_the_guest_xyz": "O -2.31 0.66 -0.81; O -1.61 1.48 1.41; O 1.68 -0.37 2.29; O 1.72 -1.66 -1.76; O 2.08 -2.34 0.69; Si -2.99 1.28 0.55; O 0.47 1.81 2.95"}, "highest_top": {"distance_from_the_lowest_site_Å": 7.9, "film's_bonds_changed_since_then": "none", "neighbours_Å": "O 2.30", "guest's_Bader_charge_e": 0.88, "cell's_moment_μB": 1.0, "guest's_Hirshfeld_moment_μB": 0.86, "highest_filled_level": {"over_the_film's_valence_edge_eV": 1.98, "share_on_the_guest": 0.83}, "lowest_empty_level": {"over_the_film's_valence_edge_eV": 2.74, "share_on_the_guest": 0.79}, "film's_strain_energy_eV": 0.44, "atoms_within_3.6_Å_of_the_guest_xyz": "O 0.04 2.29 0.23; O -0.94 1.69 2.58; O 0.80 2.15 -2.29; Si -0.94 2.89 1.49; Si 0.65 3.19 -1.05; O -2.43 1.99 -1.65"}, "hops": [{"top_eV": 0.4, "neighbours_at_the_top_Å": "O 2.43, O 2.44", "next_site_eV": 0.28, "neighbours_there_Å": "O 2.48, O 2.54", "guest_moves_Å": 5.9, "film's_largest_move_Å": 0.7, "lesser_sites_passed": 1}, {"top_eV": 0.4, "neighbours_at_the_top_Å": "O 2.44", "next_site_eV": 0.29, "neighbours_there_Å": "O 2.49, O 2.54", "guest_moves_Å": 2.1, "film's_largest_move_Å": 0.5}, {"top_eV": 0.42, "neighbours_at_the_top_Å": "O 2.30", "next_site_eV": 0.21, "neighbours_there_Å": "O 2.43, O 2.51", "guest_moves_Å": 3.6, "film's_largest_move_Å": 0.1, "lesser_sites_passed": 1}, {"top_eV": 0.36, "neighbours_at_the_top_Å": "O 2.35", "next_site_eV": 0.04, "neighbours_there_Å": "O 2.46, O 2.48", "guest_moves_Å": 3.3, "film's_largest_move_Å": 0.3, "lesser_sites_passed": 1}, {"top_eV": 0.34, "neighbours_at_the_top_Å": "O 2.53", "next_site_eV": 0.29, "neighbours_there_Å": "O 2.49, O 2.64", "guest_moves_Å": 2.2, "film's_largest_move_Å": 0.3}, {"top_eV": 0.37, "top_is": "a site with next to no barrier beside it", "neighbours_at_the_top_Å": "O 2.53, O 2.64", "next_site_eV": 0.37, "neighbours_there_Å": "O 2.53, O 2.64", "guest_moves_Å": 1.3, "film's_largest_move_Å": 0.4}], "film's_bonds_changed_at_the_end": "none", "lasting_change_in_the_film_eV": 0.0}}, "cell 2": {"search": "334 pulls and 11 bands met 62 sites and 38 converged saddles, in 7,400 force calls, of which the last 3,703 gained little or nothing.", "barrier_eV": {"r²SCAN": 0.38, "r²SCAN+rVV10": 0.38, "PBEsol": 0.43, "HSE06": 0.39, "DD-PBE0": 0.36}, "r²SCAN": {"lowest_site": {"film's_bonds_changed": "none", "neighbours_Å": "O 2.49, O 2.64", "guest's_Bader_charge_e": 0.88, "cell's_moment_μB": 1.0, "guest's_Hirshfeld_moment_μB": 0.84, "highest_filled_level": {"over_the_film's_valence_edge_eV": 2.3, "share_on_the_guest": 0.79}, "lowest_empty_level": {"over_the_film's_valence_edge_eV": 3.82, "share_on_the_guest": 0.65}, "film's_strain_energy_eV": 0.41, "atoms_within_3.6_Å_of_the_guest_xyz": "O 2.11 1.16 0.62; O -1.21 2.31 0.42; O 1.33 -2.86 -0.40; O -1.25 -2.73 -1.08; O 0.97 3.00 -0.79; O -2.63 0.85 1.97; Si 2.88 0.58 1.97; Si 2.29 2.74 0.10; Si -0.52 3.51 -0.47"}, "highest_top": {"distance_from_the_lowest_site_Å": 9.4, "film's_bonds_changed_since_then": "none", "neighbours_Å": "O 2.52", "guest's_Bader_charge_e": 0.87, "cell's_moment_μB": 1.0, "guest's_Hirshfeld_moment_μB": 0.82, "highest_filled_level": {"over_the_film's_valence_edge_eV": 2.12, "share_on_the_guest": 0.78}, "lowest_empty_level": {"over_the_film's_valence_edge_eV": 3.63, "share_on_the_guest": 0.69}, "film's_strain_energy_eV": 0.5, "atoms_within_3.6_Å_of_the_guest_xyz": "O -2.38 -0.76 -0.29; O -0.96 -2.25 1.06; O -1.92 1.68 -0.93; Si -2.50 -1.65 1.08; Si -2.94 0.44 -1.25; O 0.61 2.94 1.43"}, "hops": [{"top_eV": 0.15, "top_is": "a site with next to no barrier beside it", "neighbours_at_the_top_Å": "O 2.54", "next_site_eV": 0.05, "neighbours_there_Å": "O 2.50", "guest_moves_Å": 0.5, "film's_largest_move_Å": 0.7, "lesser_sites_passed": 1}, {"top_eV": 0.24, "neighbours_at_the_top_Å": "O 2.41, O 2.60", "next_site_eV": 0.16, "neighbours_there_Å": "O 2.50", "guest_moves_Å": 3.8, "film's_largest_move_Å": 0.2, "lesser_sites_passed": 1}, {"top_eV": 0.32, "neighbours_at_the_top_Å": "O 2.51, O 2.61", "next_site_eV": 0.2, "neighbours_there_Å": "O 2.41, O 2.60", "guest_moves_Å": 2.6, "film's_largest_move_Å": 0.6, "lesser_sites_passed": 1}, {"top_eV": 0.3, "neighbours_at_the_top_Å": "O 2.30", "next_site_eV": 0.09, "neighbours_there_Å": "O 2.47, O 2.54", "guest_moves_Å": 3.2, "film's_largest_move_Å": 0.3, "lesser_sites_passed": 4}, {"top_eV": 0.38, "neighbours_at_the_top_Å": "O 2.52", "next_site_eV": 0.26, "neighbours_there_Å": "O 2.39, O 2.53", "guest_moves_Å": 4.0, "film's_largest_move_Å": 0.3}, {"top_eV": 0.38, "neighbours_at_the_top_Å": "O 2.31", "next_site_eV": 0.17, "neighbours_there_Å": "O 2.41, O 2.64", "guest_moves_Å": 3.5, "film's_largest_move_Å": 0.3, "lesser_sites_passed": 1}], "film's_bonds_changed_at_the_end": "none", "lasting_change_in_the_film_eV": 0.0}}}, "run_times": ["further relaxations at one charge, in r²SCAN at the searches' cutoff, in our DFT code, 2 runs (109 atoms): 106 to 108 s each on one H100.", "a stretch of the search for hops, in r²SCAN at the searches' cutoff, in our DFT code, 2 runs (109 atoms): 954 to 1,838 s each on one H100.", "single points in r²SCAN, with the search for lower states, in our DFT code, 6 runs (108 to 109 atoms): 165 to 658 s each on 8 vCPUs (AMD EPYC 9755).", "single points in r²SCAN, then r²SCAN+rVV10, then PBEsol, with the search for lower states, in our DFT code, 6 runs (109 atoms): 230 to 291 s each on 8 vCPUs (AMD EPYC 9755).", "single points in HSE06, then DD-PBE0, with the search for lower states, in our DFT code, 6 runs (109 atoms): 808 to 1,261 s each on 16 vCPUs (AMD EPYC 9755, Intel Xeon 6975P-C).", "relaxations of the film with the guest taken out, in r²SCAN at the searches' cutoff, in our DFT code, 2 runs (108 atoms): 147 to 184 s each on 4 vCPUs (AMD EPYC 9755)."]}